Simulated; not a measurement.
{"formula": "Zn3PBr2F", "space_group": "Pm", "property": "orbital make-up of the electronic states", "method": {"name": "r²SCAN+rVV10, with Löwdin's projections of the states", "program": "our DFT code", "known_error": "In our tests on 61 crystals, our DFT code and VASP agreed within 0.05 eV on a centre and 1 point on a share nine times in ten, but another choice of orbitals often changes a share by 10 to 60% of itself, and typically moves a centre by 0.1 eV, or by 0.3 for an early metal's d and 0.7 for a metal's p."}, "notes": ["Our DFT code projects the states on free atoms' orbitals, made orthogonal by Löwdin's method, and our own script averages over energy, so counts and shares are approximate.", "A shell's centre is the mean energy of the middle 80% of its filled states, over all its element's atoms, and its marks are the means around their 10% and 90% points. Its count includes its share of the bonds, so a formally empty shell has one too.", "What a shell has below the lowest energy that is counted, as in the 2s bands of N, O and F, is left out, so its count can be short.", "In our tests against measurement (in arXiv:1505.05245 and arXiv:2007.11150), r²SCAN put the d states of Zn and Cd 1.6 to 3.2 eV too high.", "Energies are from the valence-band top, and states are counted down to −12 eV, or −17 for Zn 3d. A shell may have gaps between its marks, so its centre is a mean and needn't be a level. Weight in a distant band can pull a mark far out, and the centre too.", "The shares of the highest filled and the lowest empty state are means over any states that are degenerate with them. Those within 0.3 eV can differ, since a flatter band nearby can outweigh that state.", "These states are calculated without spin–orbit coupling, which would split Br 4p.", "The remaining notes are on the crystal's structure and ground state.", "The gap in r²SCAN+rVV10 is typically 20 to 30% too narrow, by our tests."], "caution": "Some of these results are doubtful; see the notes after them.", "structure": {"cell": {"a": 6.433, "b": 3.988, "c": 6.893, "beta": 96.46}, "sites": [["Zn", "1a", 0, 0, 0], ["Zn", "1a", 0.4956, 0, 0.7491], ["Zn", "1b", 0.0287, 0.5, 0.5875], ["P", "1a", 0.1433, 0, 0.7153], ["Br", "1b", 0.0803, 0.5, 0.2174], ["Br", "1b", 0.6265, 0.5, 0.5585], ["F", "1a", 0.6969, 0, 0.9733]], "relaxed_in": "r²SCAN+rVV10", "starting_structure": "a calculated one, made by putting other elements into a structure from the Materials Project or the Crystallography Open Database and relaxing it with the learned potential PET-OMat"}, "values": {"filled_shells": {"Zn 3d": {"electrons_per_atom": 10.0, "centre_eV": -6.51, "lower_mark_eV": -7.0, "upper_mark_eV": -5.4}, "P 3p": {"electrons_per_atom": 4.7, "centre_eV": -2.02, "lower_mark_eV": -5.7, "upper_mark_eV": -0.7}, "Br 4p": {"electrons_per_atom": 5.6, "centre_eV": -3.4, "lower_mark_eV": -5.8, "upper_mark_eV": -1.9}, "F 2p": {"electrons_per_atom": 5.8, "centre_eV": -5.0, "lower_mark_eV": -7.6, "upper_mark_eV": -3.4}}, "shares_within_0.3_eV_of_the_valence_band_top_percent": {"P 3p": 81, "Zn 3d": 7, "Br 4p": 6, "the rest": 6}, "shares_within_0.3_eV_of_the_conduction_band_bottom_percent": {"Br 4p": 6, "P 3p": 4, "F 2p": 1, "the rest": 89}, "shares_of_the_highest_filled_state_percent": {"P 3p": 81, "Br 4p": 7, "Zn 3d": 7, "the rest": 4}, "shares_of_the_lowest_empty_state_percent": {"Br 4p": 4, "P 3p": 2, "F 2p": 1, "the rest": 93}}, "ground_state": {"method": "r²SCAN+rVV10", "program": "our DFT code", "energy_above_hull_meV_per_atom": 57, "magnetic_order": "none"}, "notes_on_the_results": {"notes": ["The rest of the states lies in shells that aren't named, such as most elements' outer s, or in no orbital, as between the atoms. At the conduction-band bottom it is so large that the named shells are a poor description. Most metals' empty p shells aren't projected on, so their neighbours' counts and shares take in part of that weight."]}, "run_times": {"this_property": ["Our DFT code, r²SCAN+rVV10 single point with density of states (7 atoms, 112 k-points, 1,008-point k-mesh for the density of states): 25 s on 16 vCPUs (Intel Xeon)."]}}